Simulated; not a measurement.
{"material": "amorphous Ti₈₆Nb₁₄ oxide", "family": "optical oxide films and glasses", "design": {"base": "Ti", "second": "Nb", "second_percent": 14, "third": null, "third_percent": 0, "fourth": null, "fourth_percent": 0}, "nominal_atomic_percent": {"Nb": 4.56, "O": 67.43, "Ti": 28.01}, "method": "One cell of this glass, which learned potentials quenched from the melt and DFT then relaxed. One cell's values scatter about the glass's. Springs kept the hot anions from pairing. So fast a quench leaves more disorder than a real glass has, and the composition may really crystallise or unmix. VASP then calculated the cells in r²SCAN+rVV10 at one k-point, without spin. A cell counts as relaxed if no force is over 0.15 eV/Å. A learned potential proposes how the ions follow a strain or a field, and directions in which it slides are pinned. That can leave one cell's modulus a fifth too high. The moduli are Voigt's averages, an upper bound. Neighbours are counted within 1.32 times the cation's usual distance to its three nearest anions, and their means are over the cations. The mean bond length averages each kind of bond's median. The formation energy is from the elements' crystals and molecules, whose runs had their own cutoff and k-meshes, with no correction. The electrons' responses are plain r²SCAN's. The spectrum is of independent electrons on a finer mesh, with the empty bands raised by HSE06's shift. Tauc's line is fitted where α is 30,000 to 200,000 per cm, and no gap is given where it ends well below the cells' lowest transitions. The index is at 633 nm, from ε∞ in a finite field, with that spectrum's dispersion.", "check_against_measurements": {"summary": "Against measurements on dense films and bulk glasses of oxides and oxynitrides, this method's mean error, and its root-mean-square error in a change, were: density 1% low and 5% (45 cases); Young's modulus 18% low and 21% (29 cases); index 1% high and 3% (34 cases); dielectric constant κ 3% low and 37% (76 cases); Tauc gap 13% low and 23% (31 cases, and 1 with no value). Over amorphous materials of all sorts, they were 1% high and 2% for 50 bond lengths, and 1% high and 13% for 53 coordination numbers. No formation energy or thermal conductivity was compared.", "properties": {"density": {"bar": "met", "least_change_taken_as_resolved": "12%"}, "Young's modulus": {"bar": "missed, with an error in a change of 21% (23% among films), against a bar of 11% and 64% for predicting no change", "least_change_taken_as_resolved": "26%"}, "refractive index": {"bar": "missed, with an error in a change of 4.1% among films, against a bar of 3.5% and 19% for predicting no change", "least_change_taken_as_resolved": "7%"}, "dielectric constant κ": {"bar": "missed, with an error in a change of 37% (45% among films), against a bar of 15% and 90% for predicting no change", "least_change_taken_as_resolved": "57%"}, "Tauc gap": {"bar": "missed, with an error in a change of 23%, against a bar of 9% and 39% for predicting no change", "least_change_taken_as_resolved": "26%"}, "mean bond length": {"bar": "missed, with an error in a change of 2.7% among films, against a bar of 2% and 22% for predicting no change", "least_change_taken_as_resolved": "4%"}, "mean coordination number": {"bar": "missed, with an error in a change of 13% (15% among films), against a bar of 10% and 69% for predicting no change", "least_change_taken_as_resolved": "17%"}}}, "atoms_in_the_cell": {"Nb": 4, "O": 66, "Ti": 28}, "density_g_per_cm3": 4.079, "youngs_modulus_gpa": 118.236, "mean_coordination": 5.688, "mean_bond_length_angstrom": 1.951, "formation_energy_ev_per_atom": -3.212, "static_dielectric_constant": 28.682, "refractive_index": 2.417, "tauc_gap_ev": 3.998, "bulk_modulus_gpa": 107.639, "shear_modulus_gpa": 44.891, "electronic_dielectric_constant": 5.487, "hse06_gap_between_levels_at_gamma_ev": 4.182, "failures": [], "structure_from_the_learned_potential": {"cubic_cell_side_angstrom": 10.407, "positions_angstrom": {"Nb": [[10.113, 7.592, 4.854], [10.111, 2.045, 6.241], [9.68, 9.951, 1.753], [8.067, 10.074, 4.733]], "O": [[3.114, 4.775, 4.517], [6.529, 3.138, 3.284], [5.823, 3.395, 8.763], [4.384, 9.614, 6.165], [0.655, 2.756, 0.103], [8.691, 2.414, 1.517], [9.805, 9.5, 4.085], [1.269, 7.799, 9.276], [3.308, 6.619, 9.701], [3.05, 9.227, 0.808], [1.374, 4.581, 8.766], [3.361, 2.577, 9.359], [0.819, 2.41, 4.694], [0.637, 8.755, 1.683], [8.66, 4.238, 3.155], [0.286, 0.991, 2.398], [3.455, 2.561, 6.508], [3.371, 2.287, 1.988], [7.914, 10.188, 2.636], [8.433, 8.284, 5.772], [0.875, 8.233, 6.44], [9.132, 0.501, 6.331], [1.304, 4.301, 6.478], [9.754, 0.456, 0.036], [5.222, 6.498, 4.12], [3.924, 4.987, 7.598], [5.837, 6.616, 6.931], [9.839, 9.497, 8.339], [4.769, 8.243, 8.805], [5.885, 2.546, 0.893], [8.258, 7.47, 8.48], [9.765, 6.399, 6.611], [9.339, 3.82, 5.826], [8.017, 5.042, 7.838], [0.545, 6.159, 1.204], [3.54, 9.173, 3.744], [5.048, 1.221, 7.74], [0.838, 3.831, 2.672], [8.746, 1.797, 4.343], [4.495, 1.629, 4.41], [5.41, 0.3, 2.496], [7.876, 1.448, 9.058], [6.243, 6.046, 9.649], [6.507, 8.968, 4.317], [8.075, 3.878, 10.06], [9.146, 7.273, 3.173], [8.294, 5.707, 1.146], [2.002, 0.023, 5.704], [5.54, 4.04, 5.472], [3.333, 7.115, 6.071], [9.594, 2.996, 8.127], [10.028, 5.985, 9.148], [1.459, 8.009, 4.044], [6.996, 9.615, 7.761], [3.228, 6.876, 2.157], [0.325, 5.762, 4.257], [6.485, 0.746, 5.34], [8.032, 9.19, 0.351], [1.233, 1.775, 7.482], [2.607, 4.709, 0.65], [5.789, 5.07, 1.731], [7.621, 5.639, 5.193], [7.212, 2.733, 6.474], [5.608, 0.089, 10.082], [5.772, 8.072, 1.545], [3.007, 10.004, 8.431]], "Ti": [[1.507, 5.923, 10.09], [5.045, 6.572, 2.33], [2.437, 8.444, 2.39], [10.251, 7.789, 8.042], [2.752, 3.662, 7.886], [7.285, 3.952, 1.622], [5.316, 2.277, 5.976], [9.841, 2.46, 3.078], [5.054, 2.107, 2.604], [1.427, 4.287, 4.605], [8.288, 9.992, 9.065], [6.385, 9.69, 1.203], [4.427, 5.709, 5.518], [7.659, 6.71, 6.707], [5.117, 10.089, 4.409], [9.39, 2.279, 10.185], [8.09, 5.889, 9.678], [1.994, 3.222, 1.259], [5.256, 9.779, 7.864], [4.859, 6.369, 8.607], [7.569, 3.889, 4.869], [9.74, 5.743, 2.47], [5.072, 2.0, 9.644], [2.985, 8.569, 9.576], [10.166, 4.753, 7.566], [2.566, 8.635, 5.447], [2.729, 0.839, 7.057], [7.516, 3.181, 8.221]]}}, "structure_relaxed_by_dft": {"cubic_cell_side_angstrom": 10.406, "positions_angstrom": {"Nb": [[10.114, 7.586, 4.848], [10.049, 2.047, 6.23], [9.65, 9.905, 1.765], [8.059, 10.063, 4.761]], "O": [[3.11, 4.765, 4.528], [6.528, 3.143, 3.289], [5.827, 3.446, 8.808], [4.356, 9.702, 6.182], [0.663, 2.764, 0.086], [8.688, 2.417, 1.517], [9.806, 9.504, 4.099], [1.297, 7.785, 9.259], [3.332, 6.612, 9.718], [3.076, 9.205, 0.809], [1.38, 4.604, 8.744], [3.376, 2.597, 9.321], [0.807, 2.414, 4.695], [0.636, 8.744, 1.687], [8.673, 4.224, 3.166], [0.247, 0.975, 2.397], [3.467, 2.503, 6.524], [3.397, 2.272, 1.922], [7.899, 10.178, 2.655], [8.446, 8.286, 5.786], [0.886, 8.219, 6.445], [9.089, 0.49, 6.377], [1.293, 4.297, 6.466], [9.74, 0.462, 0.045], [5.221, 6.48, 4.087], [3.921, 4.975, 7.571], [5.848, 6.59, 6.915], [9.845, 9.487, 8.359], [4.743, 8.239, 8.738], [5.941, 2.522, 0.902], [8.268, 7.47, 8.464], [9.775, 6.4, 6.607], [9.337, 3.838, 5.818], [8.039, 5.043, 7.838], [0.539, 6.148, 1.21], [3.546, 9.157, 3.76], [5.17, 1.27, 7.784], [0.837, 3.819, 2.666], [8.752, 1.79, 4.376], [4.489, 1.643, 4.388], [5.405, 0.295, 2.505], [7.866, 1.457, 9.073], [6.258, 6.08, 9.636], [6.492, 8.961, 4.36], [8.085, 3.886, 10.05], [9.139, 7.292, 3.162], [8.289, 5.69, 1.156], [1.943, 0.009, 5.677], [5.529, 4.04, 5.478], [3.376, 7.133, 6.076], [9.58, 2.997, 8.116], [10.024, 5.989, 9.16], [1.465, 7.996, 4.052], [7.003, 9.604, 7.765], [3.216, 6.864, 2.158], [0.31, 5.761, 4.258], [6.491, 0.766, 5.322], [8.038, 9.182, 0.365], [1.196, 1.795, 7.459], [2.597, 4.695, 0.651], [5.781, 5.049, 1.71], [7.633, 5.659, 5.182], [7.221, 2.761, 6.474], [5.603, 0.076, 10.075], [5.767, 8.071, 1.543], [3.0, 10.04, 8.442]], "Ti": [[1.513, 5.919, 10.092], [5.033, 6.556, 2.302], [2.441, 8.441, 2.395], [10.262, 7.78, 8.041], [2.74, 3.654, 7.863], [7.289, 3.933, 1.615], [5.324, 2.275, 5.975], [9.846, 2.452, 3.088], [5.063, 2.115, 2.605], [1.419, 4.284, 4.596], [8.295, 9.997, 9.076], [6.38, 9.694, 1.211], [4.436, 5.712, 5.505], [7.66, 6.72, 6.72], [5.105, 10.102, 4.405], [9.386, 2.271, 10.19], [8.103, 5.883, 9.683], [1.984, 3.206, 1.258], [5.269, 9.815, 7.87], [4.855, 6.359, 8.597], [7.571, 3.916, 4.864], [9.727, 5.741, 2.471], [5.083, 2.013, 9.645], [3.003, 8.568, 9.565], [10.164, 4.753, 7.566], [2.559, 8.633, 5.455], [2.655, 0.817, 7.043], [7.503, 3.189, 8.227]]}}, "run_times": ["melt and quench on the learned potential PET-MAD-S 1.6 (with VASP's single points, to correct its pressure), 6 runs (98 to 102 atoms): 5,739 to 6,179 s each on 4 vCPUs (AMD EPYC).", "r²SCAN+rVV10 relaxation in VASP, 6 runs (98 to 102 atoms): 673 to 5,869 s each on 16 vCPUs (AMD EPYC).", "r²SCAN response to a field in VASP, 4 runs (98 to 102 atoms): 999 to 2,272 s each on 16 vCPUs (AMD EPYC, Intel Xeon).", "r²SCAN+rVV10 force constants in VASP, 4 runs (98 to 102 atoms): 997 to 1,742 s each on 16 vCPUs (AMD EPYC, Intel Xeon).", "r²SCAN+rVV10 elastic constants in VASP, 6 runs (98 to 102 atoms): 1,468 to 3,609 s each on 16 vCPUs (AMD EPYC, Intel Xeon).", "HSE06 levels in VASP, 4 runs (98 to 102 atoms): 175 to 415 s each on 16 vCPUs (AMD EPYC, Intel Xeon).", "r²SCAN optical spectrum in VASP, 4 runs (98 to 102 atoms): 902 to 1,324 s each on 16 vCPUs (AMD EPYC)."]}